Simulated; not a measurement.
{"film": "amorphous WO₃", "guest": "Os", "charge": "+4", "method": "Plane-wave PAW DFT in our DFT code, at Γ, in fixed periodic cells with one added atom of the guest. Many starts were proposed by a learned potential, and r²SCAN found every structure here, with a cutoff of 330 eV, coarse grids and a held total spin. Energies are single points at those structures, with a free spin and the program's search for lower electronic states, in r²SCAN, r²SCAN+rVV10 and PBEsol at 570 eV, and in HSE06 and DD-PBE0 at 510 eV. (The cutoffs are smooth, and the program's warnings quote their upper ends, 10% higher.) Another method may prefer another site, spin or path than r²SCAN's. DD-PBE0 is PBE0 with 1/ε∞ of exact exchange, here 0.29. A full shell with a wide gap was tested for a magnetic state only in r²SCAN. There is no spin–orbit coupling, and no thermal or zero-point term. A cell's highest filled and lowest empty Kohn–Sham levels are given where they lie at the guest, shifted for its images, which can put them outside the gap.", "cells": "The film is modelled by 6 periodic cells, with no surface, which were chosen from 7 for a low energy and a wide gap. First the learned potential PET-MAD-S 1.6 quenched them from the melt at a median rate of about 70 K/ps, with springs to keep hot anions from pairing. r²SCAN, in an earlier build of our DFT code, then aged each by keeping whichever of over 100 local disturbances lowered it, and r²SCAN+rVV10 relaxed it to zero stress. The cells that are wide enough to use are open ones, with large voids and many terminal O. This record uses 2 of them.", "check_against_measurements": "This film and charge haven't been checked. In the method's main check, which it missed, singly charged ions' barriers in SiO₂ and As₂Se₃ were about a quarter too low. Six looser comparisons were from 56% too low to 31% too high, and four disputed or doubtful measurements were missed by factors of 2 to 9.", "known_errors": "Cells' barriers scatter by a median 21% of their mean. A missed chain leaves a barrier too high, and a missed site too low. Searched twice as hard from another seed, 11 barriers under 2.8 eV moved by a mean of 7% (37% at worst). Higher ones are usually too high: 11 moved by a mean of 12% (39% at worst), mostly downwards. The RPA, at r²SCAN's structures, differed from 113 full shells' barriers by a mean of 4%, and VASP's r²SCAN from 14 barriers by 1%. In cells four times as large, 9 barriers at charge +1 moved by a mean of 1.4%, and 3 other saddles weren't found again. Real films have rarer and deeper traps, and other defects, than a few small cells do.", "film_alone": {"atoms_in_a_cell": {"O": 81, "W": 27}, "density_g_per_cm3": 5.0, "gap_at_Γ_eV": {"r²SCAN": 2.71, "r²SCAN+rVV10": 2.71, "PBEsol": 2.35, "HSE06": 3.7, "DD-PBE0": 4.81}}, "definitions": "A cell's barrier is the highest top on the lowest chain of hops found that takes the guest from its lowest site to a site at least 10 Å away, and counts from the lowest site. The search, in r²SCAN, pulled the guest from the low sites in many directions, ran elastic bands between some of them, converged the saddles that mattered, and relaxed to both sides of each. The other methods were run only at the first site and r²SCAN's one or two highest tops, so they can miss their own highest. It's that atom's own barrier, with no field and no other defect. The charge is the whole cell's, and the barrier has no correction for its images. The film's strain energy is that of its atoms as they stand, with the guest taken away, over the untouched film. Its lasting change compares the last site with the first, each emptied and relaxed. Two of the film's atoms count as bonded up to 0.33 Å over their covalent radii's sum, unless both are Si, Ge, B or P and they share two or more N, O or C neighbours. A bond is listed as broken or made only if their distance also changes by over 0.5 Å, and a metal's contacts with metals, Si or Ge aren't listed.", "this_charge's_mean_energy_over_the_stablest_at_mid-gap_eV": {"r²SCAN": 0.0, "HSE06": 0.0}, "mean_barrier_eV": {"r²SCAN": 3.52, "r²SCAN+rVV10": 3.68, "PBEsol": 3.89, "HSE06": 3.58, "DD-PBE0": 3.61}, "methods_spread_percent_of_r²SCAN's": 11, "methods_agree_on_the_cells'_order": true, "rates": {"about": "log₁₀ of the rate a second of such a move, from each method's mean barrier, with an assumed prefactor of 10¹³ a second, no field, and the film and the charge unchanged. An error of 0.2 eV is 1.5 powers of ten at 400 °C.", "100 °C": {"r²SCAN": -34.5, "r²SCAN+rVV10": -36.7, "PBEsol": -39.5, "HSE06": -35.4, "DD-PBE0": -35.8, "r²SCAN's_slowest_and_fastest_cells": [-45.0, -24.1]}, "400 °C": {"r²SCAN": -13.4, "r²SCAN+rVV10": -14.6, "PBEsol": -16.1, "HSE06": -13.8, "DD-PBE0": -14.0, "r²SCAN's_slowest_and_fastest_cells": [-19.2, -7.6]}}, "by_cell": {"cell 1": {"search": "675 pulls and 15 bands met 509 sites and 36 converged saddles, in 40,148 force calls, of which the last 5,241 gained little or nothing. It had gone on from a lower site that was found after it first ended.", "barrier_eV": {"r²SCAN": 2.75, "r²SCAN+rVV10": 2.87, "PBEsol": 2.93, "HSE06": 2.79, "DD-PBE0": 2.82}, "r²SCAN": {"lowest_site": {"film's_bonds_changed": {"broken": {"W–O": 13}, "made": {"W–O": 10}}, "neighbours_Å": "O 1.85, O 1.95, O 1.96, O 1.98, O 2.08, O 2.16", "guest's_Bader_charge_e": 2.29, "cell's_moment_μB": 2.0, "guest's_Hirshfeld_moment_μB": 1.33, "highest_filled_level": {"over_the_film's_valence_edge_eV": 1.01, "share_on_the_guest": 0.45}, "lowest_empty_level": {"over_the_film's_valence_edge_eV": 1.8, "share_on_the_guest": 0.39}, "film's_strain_energy_eV": 6.25, "atoms_within_3.6_Å_of_the_guest_xyz": "O 1.43 0.53 1.04; O 0.61 1.35 -1.27; O 1.05 -1.50 -0.70; O -1.36 1.24 0.74; O -1.29 -0.39 -1.59; O -0.46 -1.01 1.85; W 1.89 1.96 2.24; W -0.30 -0.42 3.51; O 1.30 3.14 1.05"}, "highest_top": {"distance_from_the_lowest_site_Å": 8.1, "film's_bonds_changed_since_then": {"broken": {"W–O": 4}, "made": {"W–O": 3}}, "neighbours_Å": "O 1.67, O 1.87, O 1.90, O 2.58", "guest's_Bader_charge_e": 1.99, "cell's_moment_μB": 2.0, "guest's_Hirshfeld_moment_μB": 1.24, "highest_filled_level": {"over_the_film's_valence_edge_eV": 1.43, "share_on_the_guest": 0.4}, "film's_strain_energy_eV": 8.35, "atoms_within_3.6_Å_of_the_guest_xyz": "O -1.20 0.35 -1.11; O 0.68 1.48 0.93; O -0.44 -1.17 1.42; O 2.29 -1.19 0.12; O 0.89 -2.37 -1.88; O 2.14 -0.06 -2.43; O 2.08 0.14 2.61; W 0.90 1.67 2.81; O -0.51 0.90 3.31"}, "hops": [{"top_eV": 2.56, "top_is": "the highest point of a pull or a band, as no saddle converged", "neighbours_at_the_top_Å": "O 1.71, O 1.85, O 1.95, O 2.03, O 2.14", "next_site_eV": 0.69, "neighbours_there_Å": "O 1.73, O 1.92, O 1.95, O 2.01, O 2.04, O 2.60", "guest_moves_Å": 1.1, "film's_largest_move_Å": 4.3, "lesser_sites_passed": 1}, {"top_eV": 2.62, "neighbours_at_the_top_Å": "O 1.69, O 1.92, O 1.94, O 2.24", "next_site_eV": 1.42, "neighbours_there_Å": "O 1.68, O 1.88, O 1.92, O 1.97, O 2.13", "guest_moves_Å": 5.3, "film's_largest_move_Å": 3.2, "lesser_sites_passed": 3}, {"top_eV": 2.65, "neighbours_at_the_top_Å": "O 1.67, O 2.03, O 2.06, O 2.11, O 2.38", "next_site_eV": 0.48, "neighbours_there_Å": "O 1.68, O 1.96, O 1.98, O 1.99, O 2.13", "guest_moves_Å": 1.9, "film's_largest_move_Å": 1.7, "lesser_sites_passed": 4}, {"top_eV": 1.36, "neighbours_at_the_top_Å": "O 1.67, O 1.95, O 1.95, O 1.97, O 2.64", "next_site_eV": 0.32, "neighbours_there_Å": "O 1.69, O 1.92, O 1.93, O 2.00, O 2.02, O 2.24", "guest_moves_Å": 2.9, "film's_largest_move_Å": 1.9, "lesser_sites_passed": 2}, {"top_eV": 2.75, "neighbours_at_the_top_Å": "O 1.67, O 1.87, O 1.90, O 2.58", "next_site_eV": 1.87, "neighbours_there_Å": "O 1.69, O 1.88, O 1.91, O 2.18", "guest_moves_Å": 5.2, "film's_largest_move_Å": 4.7, "lesser_sites_passed": 6}, {"top_eV": 2.55, "top_is": "a site with next to no barrier beside it", "neighbours_at_the_top_Å": "O 1.74, O 1.89, O 1.99, O 2.01", "next_site_eV": 1.82, "neighbours_there_Å": "O 1.71, O 1.88, O 1.95, O 2.00, O 2.06", "guest_moves_Å": 2.5, "film's_largest_move_Å": 2.6, "lesser_sites_passed": 4}], "film's_bonds_changed_at_the_end": {"broken": {"W–O": 5}, "made": {"W–O": 3}}, "lasting_change_in_the_film_eV": -1.07}}, "cell 2": {"search": "689 pulls and 33 bands met 431 sites and 51 converged saddles, in 39,558 force calls, of which the last 9,654 gained little or nothing. It had gone on from a lower site that was found after it first ended.", "barrier_eV": {"r²SCAN": 4.3, "r²SCAN+rVV10": 4.48, "PBEsol": 4.85, "HSE06": 4.37, "DD-PBE0": 4.4}, "r²SCAN": {"lowest_site": {"film's_bonds_changed": {"broken": {"W–O": 20}, "made": {"W–O": 16}}, "neighbours_Å": "O 1.92, O 1.93, O 1.94, O 1.95, O 1.96, O 1.98", "guest's_Bader_charge_e": 2.4, "cell's_moment_μB": 2.0, "guest's_Hirshfeld_moment_μB": 1.3, "highest_filled_level": {"over_the_film's_valence_edge_eV": 1.15, "share_on_the_guest": 0.43}, "film's_strain_energy_eV": 6.78, "atoms_within_3.6_Å_of_the_guest_xyz": "O -1.47 -0.67 1.03; O -0.81 1.68 -0.51; O 1.01 -1.63 0.32; O 0.84 0.65 1.64; O -0.87 -0.78 -1.57; O 1.62 0.56 -0.99; W -2.42 -2.20 1.44; W -0.67 -1.54 -3.18"}, "highest_top": {"distance_from_the_lowest_site_Å": 8.5, "film's_bonds_changed_since_then": {"broken": {"W–O": 8}, "made": {"W–O": 7}}, "neighbours_Å": "O 1.67, O 1.93, O 2.08, O 2.21", "guest's_Bader_charge_e": 1.88, "cell's_moment_μB": 2.0, "guest's_Hirshfeld_moment_μB": 1.39, "highest_filled_level": {"over_the_film's_valence_edge_eV": 0.95, "share_on_the_guest": 0.49}, "film's_strain_energy_eV": 8.0, "atoms_within_3.6_Å_of_the_guest_xyz": "O 1.06 1.28 0.16; O 0.28 -1.91 0.02; O -2.05 0.05 -0.35; O 0.14 -0.26 -2.19; W -1.56 0.22 -2.21; O -1.29 2.06 -2.07; O -2.17 -1.72 -2.25; O 3.05 -0.56 -1.81"}, "hops": [{"top_eV": 2.67, "neighbours_at_the_top_Å": "O 1.88, O 1.90, O 1.91, O 1.98, O 1.99", "next_site_eV": 1.57, "neighbours_there_Å": "O 1.92, O 1.95, O 1.95, O 1.95, O 2.00, O 2.03", "guest_moves_Å": 1.0, "film's_largest_move_Å": 2.2}, {"top_eV": 4.28, "neighbours_at_the_top_Å": "O 1.72, O 1.83, O 1.95, O 2.19", "next_site_eV": 1.01, "neighbours_there_Å": "O 1.82, O 1.96, O 2.05, O 2.06, O 2.07, O 2.10", "guest_moves_Å": 4.5, "film's_largest_move_Å": 3.0, "lesser_sites_passed": 7}, {"top_eV": 4.05, "top_is": "the highest point of a pull or a band, as no saddle converged", "neighbours_at_the_top_Å": "O 1.81, O 1.96, O 1.99, O 2.05, O 2.12", "next_site_eV": 2.6, "neighbours_there_Å": "O 1.85, O 1.94, O 1.98, O 2.06, O 2.06, O 2.16", "guest_moves_Å": 2.3, "film's_largest_move_Å": 1.9}, {"top_eV": 3.39, "neighbours_at_the_top_Å": "O 1.81, O 1.96, O 1.98, O 2.06, O 2.06", "next_site_eV": 2.42, "neighbours_there_Å": "O 1.78, O 1.96, O 2.04, O 2.08, O 2.12, O 2.15", "guest_moves_Å": 1.2, "film's_largest_move_Å": 1.5}, {"top_eV": 4.02, "top_is": "the highest point of a pull or a band, as no saddle converged", "neighbours_at_the_top_Å": "O 1.72, O 1.82, O 1.85", "next_site_eV": 2.64, "neighbours_there_Å": "O 1.70, O 1.90, O 1.94, O 2.08", "guest_moves_Å": 1.9, "film's_largest_move_Å": 2.7, "lesser_sites_passed": 1}, {"top_eV": 4.3, "neighbours_at_the_top_Å": "O 1.67, O 1.93, O 2.08, O 2.21", "next_site_eV": 3.26, "neighbours_there_Å": "O 1.65, O 1.94, O 1.95, O 2.02, O 2.25", "guest_moves_Å": 3.7, "film's_largest_move_Å": 4.1, "lesser_sites_passed": 4}], "film's_bonds_changed_at_the_end": {"broken": {"W–O": 9}, "made": {"W–O": 7}}, "lasting_change_in_the_film_eV": -1.64}}}, "doubts": ["Some of these results are doubtful; see the notes after them."], "notes_on_the_results": {"doubts": ["At the highest top in cell 1, the state in PBEsol and HSE06 has a moment of about 0 μB, but the structure was found with 2.", "In cell 1 the guest leaves the film damaged, so a lower way probably exists, which may be a collective one."]}, "run_times": ["further relaxations at one charge, in r²SCAN at the searches' cutoff, in our DFT code, 2 runs (109 atoms): 407 to 451 s each on one H100.", "a stretch of the search for hops, in r²SCAN at the searches' cutoff, in our DFT code, 11 runs (109 atoms): 66 to 4,264 s each on one H100.", "searches for saddles and their ends with a learned potential, and not DFT, 8 runs (109 atoms): 409 to 1,060 s each on one shared H100.", "relaxations of the film with the guest taken out, in r²SCAN at the searches' cutoff, in our DFT code, 4 runs (108 atoms): 489 to 1,452 s each on 4 vCPUs (AMD EPYC 9755).", "single points in r²SCAN, with the search for lower states, in our DFT code, 10 runs (108 to 109 atoms): 215 to 2,717 s each on 8 vCPUs (AMD EPYC 9755).", "bands that could complete a lower chain, in r²SCAN at the searches' cutoff, in our DFT code (109 atoms): 33 s on one H100.", "single points in r²SCAN, then r²SCAN+rVV10, then PBEsol, with the search for lower states, in our DFT code, 6 runs (109 atoms): 542 to 1,172 s each on 8 vCPUs (AMD EPYC 9755).", "single points in HSE06, then DD-PBE0, with the search for lower states, in our DFT code, 6 runs (109 atoms): 53 to 75 s each on one H100."]}